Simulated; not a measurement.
{"material": "amorphous As₄₀Ge₁₁Te₄₉", "nominal_atomic_percent": {"As": 40.0, "Ge": 11.0, "Te": 49.0}, "how_its_cells_were_made": "A learned potential (a NEP) cooled 6 melts of about 100 atoms (starting temperature 1200 K) at 0.7 K/ps, under 0.3 GPa, and another, PET-MAD, annealed them. VASP, in r²SCAN+rVV10 without spin, then relaxed each glass's atoms and volume at 0 K. The melts were cooled under a load, which was chosen to bring six trial glasses near their measured densities. So fast a quench leaves more disorder than a real glass has, and the composition may really crystallise or unmix.", "cell": "Number 3 of 6. One cell's values scatter about the glass's.", "atoms_in_the_cell": {"As": 40, "Ge": 11, "Te": 49}, "structure": {"method": "A learned potential's quench, last relaxed in r²SCAN+rVV10 by our DFT code.", "cubic_cell_side_angstrom": 14.709, "positions_angstrom": {"As": [[9.65, 3.22, 14.2], [11.72, 6.4, 13.4], [5.27, 4.93, 7.91], [5.2, 1.57, 3.35], [14.52, 1.84, 0.84], [9.27, 12.02, 11.46], [5.36, 8.97, 4.66], [10.9, 11.48, 9.68], [7.82, 13.54, 7.69], [14.15, 7.03, 13.34], [8.08, 13.61, 3.63], [10.85, 8.1, 7.49], [6.14, 11.9, 6.55], [11.35, 9.82, 13.44], [2.55, 2.5, 8.08], [7.08, 2.22, 9.62], [11.37, 9.0, 1.07], [13.69, 7.64, 5.99], [12.76, 3.15, 2.05], [2.71, 9.9, 14.64], [0.67, 4.4, 5.19], [11.73, 6.57, 1.12], [4.28, 3.22, 6.39], [0.9, 2.04, 4.51], [12.81, 6.67, 8.06], [7.31, 3.56, 7.54], [0.22, 3.53, 13.72], [1.57, 13.01, 12.36], [6.53, 7.21, 10.89], [8.93, 8.89, 1.39], [13.75, 9.47, 12.84], [3.14, 11.08, 12.48], [12.47, 9.75, 6.49], [14.05, 9.67, 2.36], [4.16, 14.4, 4.6], [13.45, 12.91, 5.93], [11.98, 3.96, 13.5], [7.37, 9.95, 5.74], [1.48, 2.97, 2.27], [0.38, 14.33, 8.93]], "Ge": [[1.38, 7.71, 4.78], [3.2, 1.25, 1.88], [5.89, 12.68, 4.24], [6.91, 6.51, 14.38], [0.3, 10.23, 0.11], [13.74, 8.28, 9.86], [13.18, 1.86, 4.12], [9.47, 14.47, 11.37], [12.72, 1.54, 10.51], [4.54, 8.91, 8.2], [5.81, 13.49, 11.81]], "Te": [[9.32, 5.05, 8.33], [5.38, 0.53, 8.3], [9.93, 11.9, 7.26], [7.02, 8.32, 7.74], [10.29, 8.93, 9.96], [10.51, 1.89, 1.64], [1.15, 9.68, 8.72], [0.15, 12.83, 14.57], [12.4, 6.26, 4.17], [12.72, 14.02, 3.69], [6.06, 5.03, 12.36], [4.09, 8.16, 10.66], [0.4, 1.95, 11.61], [1.21, 13.6, 6.55], [11.7, 2.63, 6.19], [3.21, 4.94, 4.72], [8.66, 11.48, 0.82], [3.81, 14.52, 10.48], [4.84, 12.44, 13.95], [6.84, 0.26, 1.75], [2.43, 7.5, 7.31], [14.61, 12.17, 10.48], [12.66, 14.6, 7.94], [2.83, 3.85, 13.84], [2.49, 13.6, 2.7], [3.66, 1.22, 14.02], [9.28, 8.24, 3.93], [14.42, 7.04, 2.03], [1.22, 10.28, 4.16], [10.14, 4.84, 5.36], [3.75, 11.32, 7.52], [4.86, 6.92, 1.28], [0.53, 4.12, 7.77], [6.95, 11.69, 10.28], [9.4, 1.03, 9.06], [0.37, 6.28, 11.02], [11.38, 10.39, 4.25], [2.98, 7.41, 13.87], [11.63, 0.4, 12.63], [6.65, 6.8, 3.9], [8.78, 5.23, 1.04], [7.42, 0.63, 12.7], [7.97, 0.59, 5.63], [11.3, 12.09, 0.14], [5.44, 10.65, 2.61], [7.53, 8.59, 12.93], [3.87, 3.9, 9.92], [8.96, 4.43, 11.22], [11.82, 4.09, 10.87]]}}, "density": {"method": "The volume that VASP's r²SCAN+rVV10 gave after the learned potential's quench.", "known_error": "It was about 4% under the measured density in 32 chalcogenide glasses and films.", "g_per_cm3": 5.24}, "thermal_conductivity": {"method": "Calculated by the harmonic theory of Allen and Feldman, in r²SCAN+rVV10 without spin, by our plane-wave PAW DFT code. That relaxed the cell's atoms again at its volume, to 0.003 eV/Å, and found its force constants by perturbation theory, at 300 eV and Γ. They were interpolated to 4×4×4 wavevectors, with the long-ranged forces of the Born charges. A mode's diffusivity sums its couplings to the others by the heat flux, and we gave that sum's delta function a Gaussian's standard deviation of 0.33 meV, which is four spacings of the lower half of the modes. The modes have Bose–Einstein statistics, and the structure is frozen at every temperature. Anharmonicity, the long free paths of sound waves, any electrons' heat and a film's interfaces are left out.", "known_error": "It usually reads low, and it failed its check on changes. For about 35 chalcogenide glasses and films at room temperature, it gave a median of about 0.75 of the measured value, and 0.6 to 1.15 for eight in ten. Most bulk selenides read about 0.7, as did Ge₂Sb₂Te₅, the best-measured film, while one laboratory's films and two Te-rich glasses mostly read high. It followed the changes among bulk Ge–Ga–Se glasses, but among like tellurides it did worse than assuming none. Other temperatures are unchecked, and many such glasses soften or crystallise below 600 K.", "at_300_k_w_per_m_k": 0.129, "along_x_y_and_z_at_300_k_w_per_m_k": [0.136, 0.105, 0.146], "by_temperature_w_per_m_k": {"100 K": 0.121, "150 K": 0.126, "200 K": 0.128, "250 K": 0.129, "300 K": 0.129, "400 K": 0.13, "500 K": 0.13, "600 K": 0.13}}, "dielectric_response": {"method": "Perturbation theory in r²SCAN+rVV10 by our DFT code, on one shifted k-point, with the ions' part from the harmonic modes at Γ. One soft mode can dominate that part in a cell.", "known_error": "These weren't checked against measurements, and defect levels in a quenched cell's gap can inflate them. In 99 chalcogenide cells the electronic constant was a median 6% above that of a method in VASP, and the static one 9%. In this cell, the program warned that the k-points may be too few for this response.", "electronic_dielectric_constant": 15.5, "static_dielectric_constant": 26.0, "mean_born_charges_e": {"As": 0.59, "Ge": 1.83, "Te": -0.89}}, "run_times": ["r²SCAN+rVV10 relaxation, perturbation theory with a field and Allen–Feldman sums in our DFT code (100 atoms): 1,335 s on 16 vCPUs (AMD EPYC)."]}